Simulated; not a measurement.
{"formula": "LiBi(BO3)2", "space_group": "R-3", "property": "electric field gradients and quadrupole couplings", "method": {"name": "r²SCAN", "program": "dft", "known_error": "In our tests on 74 crystals, 83 quadrupole couplings of various elements lay typically 10% from the measured ones, and within 25% four times in five, though small ones can be far off."}, "notes": ["The gradients are for atoms at rest. Vzz is the tensor's principal value of largest size. A coupling is the size of eQVzz/h, for the isotope's tabulated quadrupole moment Q (Stone, IAEA, INDC(NDS)-0833, 2021, and for Bi arXiv:2503.19488). The gradients are calculated with harder PAW data than usual, which can change the gradients at elements other than Bi by about a tenth.", "Spin–orbit coupling is left out, which can move the gradients at and beside Bi. In our tests it moved some heavy elements' by next to nothing, and Bi's in Bi₂Se₃ by over half.", "The remaining notes are on the crystal's structure and ground state.", "The gap in r²SCAN is typically 20 to 30% too narrow, by our tests."], "caution": "Some of these results are doubtful; see the notes after them.", "structure": {"cell": {"a": 4.799, "c": 15.328}, "sites": [["Li", "3a", 0, 0, 0], ["Bi", "3b", 0, 0, 0.5], ["B", "6c", 0, 0, 0.2461], ["O", "18f", -0.001, 0.2861, 0.7529]], "relaxed_in": "r²SCAN", "starting_structure": "a calculated one from the Alexandria database"}, "values": {"sites": {"Li": {"Vzz_1e21_V_per_m2": -0.059, "asymmetry": 0.0, "isotope": "7Li", "quadrupole_coupling_size_MHz": 0.057, "highest_NQR_line_MHz": 0.029}, "Bi": {"Vzz_1e21_V_per_m2": -2.16, "asymmetry": 0.0, "Vzz_axis": "along c", "isotope": "209Bi", "quadrupole_coupling_size_MHz": 22.0, "highest_NQR_line_MHz": 3.67}, "B": {"Vzz_1e21_V_per_m2": 3.15, "asymmetry": 0.0, "isotope": "11B", "quadrupole_coupling_size_MHz": 3.09, "highest_NQR_line_MHz": 1.54}, "O": {"Vzz_1e21_V_per_m2": 9.57, "asymmetry": 0.85, "isotope": "17O", "quadrupole_coupling_size_MHz": 5.92, "highest_NQR_line_MHz": 1.61}}}, "ground_state": {"method": "r²SCAN", "program": "dft", "energy_above_hull_meV_per_atom": 60, "magnetic_order": "none"}, "notes_on_the_results": {"notes": ["By Löwdin's projections, Bi's p orbital along the axis of Vzz holds 0.54 electrons, and the two across it 0.51 each on average. These counts move charge from anions to cations, so they compare only between sites with like neighbours, and to about 0.03 electron. In our tests an imbalance of under 0.2 electron followed the gradient poorly.", "Where the asymmetry is near 1, Vzz's sign and axis say little.", "The remaining notes are on the crystal's structure and ground state.", "Learned potentials relaxed some other structures of this formula and put them higher, and DFT didn't calculate them, so one may still be lower."]}, "run_times": {"this_property": ["r²SCAN single point with electric field gradients (10 atoms, 432 k-points, 800 eV cutoff): 22 s on 4 vCPUs (Intel Xeon).", "r²SCAN single point (10 atoms, 432 k-points): 11 s on 4 vCPUs (Intel Xeon).", "Together these used 2.2 vCPU-minutes."]}}